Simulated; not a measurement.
{"formula": "Zn2FeWO6", "space_group": "P2_1/c", "property": "band gap", "method": {"name": "HSE06, without phonons or spin–orbit coupling, but for the values that name the coupling", "program": "dft", "known_error": "In our tests on 44 magnetic insulators of 3d metals, HSE06 missed the measured gap, mostly an edge of absorption, by 0.7 eV on average, and was usually too wide."}, "notes": ["Whether the gap is direct is judged in the zone of the magnetic cell, which is twice as large as the crystal's primitive cell and folds its bands.", "That is with the moments along c, and is only an estimate, since a magnet's band edges may be other states in the two methods.", "The remaining notes are on the crystal's structure and ground state.", "r²SCAN+U can choose the wrong magnetic order, or give one to a crystal that really has none."], "values": {"band_gap_eV": 2.1, "gap_type": "indirect, but nearly direct", "least_direct_gap_eV": 2.12, "band_gap_with_spin_orbit_eV": 2.04, "sizes_of_the_largest_moments_within_atomic_spheres_μB": {"Fe": 3.4}}, "structure": {"cell": {"a": 5.209, "b": 5.183, "c": 9.288, "beta": 122.33}, "sites": [["Zn", "4e", 0.2231, 0.0236, 0.7385], ["Fe", "2a", 0, 0, 0], ["W", "2d", 0.5, 0, 0.5], ["O", "4e", 0.1573, 0.1028, 0.2737], ["O", "4e", 0.2295, 0.6685, 0.0505], ["O", "4e", 0.4419, 0.1913, 0.0884]], "relaxed_in": "r²SCAN+U (U = 2.5 eV on Fe and 3 eV on W)", "starting_structure": "a calculated one from the Alexandria database"}, "ground_state": {"method": "r²SCAN+U", "program": "dft", "energy_above_hull_meV_per_atom": 85, "band_gap_eV": 1.73, "band_gap_with_spin_orbit_eV": 1.67, "magnetic_order": "antiferromagnetic"}, "notes_on_the_results": {"notes": ["The gap with spin–orbit coupling is HSE06's, less the 0.06 eV that the coupling takes from the gap in r²SCAN+U on this structure.", "The remaining notes are on the crystal's structure and ground state.", "Another structure of this formula, one from the Materials Project in space group P1, lies 21 meV per atom below the crystal."]}, "run_times": {"this_property": ["HSE06 single point with band energies, 2 runs (40 atoms, 16 k-points, bands at 2 k-points, spin-polarised): 2.4 to 3.7 min each on 16 vCPUs.", "PBEsol+U single point, 2 runs (40 atoms, 9 k-points, spin-polarised): 18 to 34 s each on 4 vCPUs (Intel Xeon).", "PBEsol+U search for the lowest filling of the orbitals (40 atoms, 9 k-points, spin-polarised, light settings): 3.1 min on 4 vCPUs (Intel Xeon).", "Together these used 1.9 vCPU-hours."]}}